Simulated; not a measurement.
{"material": "NbIr on InGaP₂(001)", "family": "metallic compounds on III–V and II–VI semiconductors", "design": {"semiconductor": "InGaP2", "face": "(001)", "contact": "NbIr"}, "name": "NbIr on InGaP₂(001)", "semiconductor": "InGaP2", "semiconductor_face": "(001)", "contact": "NbIr", "contact_structure": "relaxed from COD 2310164", "contact_space_group": "P4/mmm", "spin": "none, so any magnetic order is left out", "terminating_element": null, "segregated_element": null, "method": "Periodic cells of alternating semiconductor and contact, each with two interfaces and its own orientation of the contact, which takes the strain. The learned potential PET-MAD chose each cell's endings and arrangement. Our DFT code then relaxed all but the semiconductor's middle in r²SCAN (PAW, 480 eV). A barrier joins r²SCAN's Fermi level to the bulk's HSE06 band edges through the electrostatic potential in that middle, with spin–orbit coupling in the valence edge. It and the interface energy are means of the cell's two interfaces. The interface energy is against the bulk semiconductor and the strained contact, whose strain energy is the learned potential's, at the chemical potentials given, which are in the middle of any range that is left free, and against the pure element for any added atoms. That with no reservoir has each cell at the potentials that favour it least, of those that the two crystals allow with the difference between the two mixed elements held as given. A relaxation has settled once its forces are under 0.12 eV/Å and the next step promises under 0.03 eV, or once they are under 0.35 eV/Å and two steps have gained under 0.03 eV.", "check_against_measurements": {"summary": "This method failed its comparison with measurements on such contacts. Against 47 published barriers of cleanly laid contacts on III–V crystals, nearly all pure metals and two on an antimony-covered face, it was 0.30 eV off (root mean square), and 0.19 eV too low on average. The difference between two contacts on one crystal was 0.22 eV off, which is worse than the 0.17 eV of predicting none, though the difference between two semiconductors under one metal did beat that. These compounds, the ordered alloys and interface energies are unchecked. So these values are this method's, and aren't known to be a real contact's.", "properties": {}}, "notes": ["every interface is clean and at 0 K; the search lets the outer 3 to 4 Å of each crystal mix, which for a reactive metal can take up most or all of the contact, as that may be only 11 Å thick", "the search is short and can miss the lowest arrangement, and the barriers have no image lowering or band bending", "the k-mesh is shifted to leave out the zone's centre, so states at a band's very edge aren't sampled; a negative barrier means that the Fermi level lies in the band, and its size is rough", "VASP supplied the band edges' small steps from the k-mesh to the true extrema, and the spin–orbit shift", "the two mixed elements' chemical potentials differ as the energies of formation of InP and GaP do, or as nearly as the contact allows", "InGaP₂ is an ordered crystal, which stands for the alloy with equal parts"], "caution": "Some of these results are doubtful; see the notes after them.", "electron_barrier_eV": 0.69, "hole_barrier_eV": 1.04, "hse06_band_gap_eV": 1.73, "interface_energy_J_per_m2": 0.51, "interface_energy_with_no_reservoir_J_per_m2": 0.93, "values_are": "means over the cells", "cells_without_a_result": 0, "barrier_standard_error_eV": 0.16, "barrier_standard_error_is": "from these cells' scatter", "chemical_potentials_against_the_elements_eV": {"In": -0.35, "Ga": -0.64, "P": -0.35, "Nb": -0.59, "Ir": -0.59}, "cells": [{"contact_face": "(001)", "contact_strains_percent": [-1.1, -1.1], "area_angstrom2": 64.1, "formula": "Ga16In16Ir32Nb24P36", "electron_barrier_eV": 0.34, "hole_barrier_eV": 1.39, "interface_energy_J_per_m2": 0.36, "rough_electron_barriers_at_the_semiconductors_upper_and_lower_faces_from_the_field_in_its_middle_eV": [0.46, 0.23], "k_mesh": [4, 4, 1], "largest_force_eV_per_angstrom": 0.079, "relaxation_settled": true, "thickest_mixed_layer_angstrom": 0.0, "contact_atoms": 56, "contact_atoms_over_3.6_angstrom_from_the_semiconductors": 32, "structure_from_the_learned_potential": {"lattice_angstrom": [[8.004, 0.0, 0.0], [0.0, 8.004, 0.0], [-0.001, -0.025, 37.377]], "species": ["Nb", "Nb", "Nb", "Nb", "Nb", "Nb", "Nb", "Nb", "Ir", "Ir", "Ir", "Ir", "Ir", "Ir", "Ir", "Ir", "P", "P", "P", "P", "In", "In", "In", "In", "P", "P", "P", "P", "Ga", "Ga", "Ga", "Ga", "P", "P", "P", "P", "In", "In", "In", "In", "P", "P", "P", "P", "Ga", "Ga", "Ga", "Ga", "P", "P", "P", "P", "In", "In", "In", "In", "P", "P", "P", "P", "Ga", "Ga", "Ga", "Ga", "P", "P", "P", "P", "In", "In", "In", "In", "P", "P", "P", "P", "Ga", "Ga", "Ga", "Ga", "P", "P", "P", "P", "Ir", "Ir", "Ir", "Ir", "Ir", "Ir", "Ir", "Ir", "Nb", "Nb", "Nb", "Nb", "Nb", "Nb", "Nb", "Nb", "Ir", "Ir", "Ir", "Ir", "Ir", "Ir", "Ir", "Ir", "Nb", "Nb", "Nb", "Nb", "Nb", "Nb", "Nb", "Nb", "Ir", "Ir", "Ir", "Ir", "Ir", "Ir", "Ir", "Ir"], "cartesian_positions_angstrom": [[1.998, 8.003, -14.884], [1.999, 4.0, -14.883], [5.999, 8.003, -14.883], [5.999, 4.0, -14.882], [8.0, 6.002, -14.709], [8.0, 2.001, -14.709], [3.999, 6.001, -14.709], [3.999, 2.0, -14.709], [8.003, 8.005, -12.798], [8.003, 4.003, -12.797], [4.001, 8.005, -12.797], [4.001, 4.003, -12.797], [1.998, 6.005, -12.77], [1.998, 2.003, -12.769], [6.001, 6.005, -12.769], [6.001, 2.003, -12.768], [5.999, 8.006, -11.592], [1.997, 8.006, -11.592], [1.997, 4.005, -11.592], [5.999, 4.005, -11.592], [2.007, 2.005, -9.858], [2.007, 6.007, -9.858], [6.009, 2.005, -9.858], [6.009, 6.007, -9.858], [4.007, 2.008, -8.342], [0.005, 2.008, -8.342], [4.007, 6.01, -8.341], [0.005, 6.01, -8.341], [0.003, 0.007, -7.021], [0.003, 4.009, -7.022], [4.005, 8.011, -7.021], [4.005, 4.009, -7.022], [6.007, -0.001, -5.73], [6.007, 4.001, -5.73], [2.004, 8.003, -5.73], [2.004, 4.001, -5.73], [6.003, 6.003, -4.164], [6.003, 2.001, -4.164], [2.001, 6.003, -4.164], [2.001, 2.001, -4.164], [8.004, 6.003, -2.616], [0.0, 2.001, -2.616], [4.002, 6.003, -2.616], [4.002, 2.001, -2.616], [0.0, 0.0, -1.308], [0.0, 4.002, -1.308], [4.002, 8.004, -1.308], [4.002, 4.002, -1.308], [6.003, 0.0, 0.0], [6.003, 4.002, 0.0], [2.001, 8.004, 0.0], [2.001, 4.002, 0.0], [6.003, 6.003, 1.549], [6.003, 2.001, 1.549], [2.001, 6.003, 1.549], [2.001, 2.001, 1.549], [8.004, 6.003, 3.098], [0.0, 2.001, 3.098], [4.002, 6.003, 3.098], [4.002, 2.001, 3.098], [0.0, 0.0, 4.406], [0.0, 4.002, 4.406], [4.002, 8.004, 4.406], [4.002, 4.002, 4.406], [6.003, -0.006, 5.722], [6.003, 3.997, 5.722], [2.001, 7.999, 5.722], [2.001, 3.997, 5.722], [1.999, 5.999, 7.257], [6.001, 5.998, 7.257], [1.999, 1.996, 7.257], [6.0, 1.996, 7.257], [3.999, 5.99, 8.817], [8.001, 5.99, 8.817], [8.001, 1.988, 8.817], [3.999, 1.988, 8.817], [0.002, 7.991, 10.082], [4.005, 3.989, 10.082], [4.005, 7.991, 10.082], [0.003, 3.989, 10.082], [2.0, 7.981, 11.543], [6.001, 7.982, 11.543], [6.001, 3.98, 11.543], [2.0, 3.98, 11.543], [-0.002, 7.982, 12.766], [-0.002, 3.98, 12.766], [4.0, 7.982, 12.767], [4.0, 3.98, 12.768], [1.998, 1.98, 12.772], [6.0, 1.98, 12.772], [1.998, 5.982, 12.773], [6.0, 5.982, 12.773], [-0.005, 1.976, 14.686], [7.998, 5.979, 14.686], [3.997, 1.976, 14.686], [3.996, 5.98, 14.686], [1.994, 7.98, 14.867], [5.999, 7.981, 14.867], [1.994, 3.977, 14.867], [5.999, 3.978, 14.867], [1.997, 1.979, 16.715], [-0.004, 7.982, 16.718], [1.997, 5.981, 16.715], [-0.004, 3.98, 16.717], [5.999, 1.979, 16.715], [3.998, 7.982, 16.716], [5.999, 5.981, 16.715], [3.998, 3.98, 16.716], [7.999, 1.978, 18.68], [5.997, 7.98, 18.678], [7.999, 5.98, 18.68], [5.997, 3.979, 18.678], [3.996, 1.978, 18.679], [1.996, 7.98, 18.678], [3.996, 5.98, 18.679], [1.996, 3.979, 18.678], [1.997, 1.978, 20.647], [-0.004, 7.981, 20.643], [1.997, 5.98, 20.647], [-0.004, 3.979, 20.643], [5.999, 1.978, 20.646], [3.998, 7.981, 20.642], [5.999, 5.98, 20.647], [3.998, 3.979, 20.642]]}, "structure_relaxed_in_r2scan": {"lattice_angstrom": [[8.004, 0.0, 0.0], [0.0, 8.004, 0.0], [0.001, -0.019, 37.322]], "species": ["Nb", "Nb", "Nb", "Nb", "Nb", "Nb", "Nb", "Nb", "Ir", "Ir", "Ir", "Ir", "Ir", "Ir", "Ir", "Ir", "P", "P", "P", "P", "In", "In", "In", "In", "P", "P", "P", "P", "Ga", "Ga", "Ga", "Ga", "P", "P", "P", "P", "In", "In", "In", "In", "P", "P", "P", "P", "Ga", "Ga", "Ga", "Ga", "P", "P", "P", "P", "In", "In", "In", "In", "P", "P", "P", "P", "Ga", "Ga", "Ga", "Ga", "P", "P", "P", "P", "In", "In", "In", "In", "P", "P", "P", "P", "Ga", "Ga", "Ga", "Ga", "P", "P", "P", "P", "Ir", "Ir", "Ir", "Ir", "Ir", "Ir", "Ir", "Ir", "Nb", "Nb", "Nb", "Nb", "Nb", "Nb", "Nb", "Nb", "Ir", "Ir", "Ir", "Ir", "Ir", "Ir", "Ir", "Ir", "Nb", "Nb", "Nb", "Nb", "Nb", "Nb", "Nb", "Nb", "Ir", "Ir", "Ir", "Ir", "Ir", "Ir", "Ir", "Ir"], "cartesian_positions_angstrom": [[1.996, 8.006, -14.844], [1.996, 3.999, -14.843], [6.0, 8.007, -14.844], [6.0, 3.999, -14.842], [7.999, 6.002, -14.713], [7.999, 2.002, -14.713], [3.999, 6.002, -14.712], [3.999, 2.002, -14.712], [8.0, 8.004, -12.781], [8.0, 4.002, -12.78], [3.998, 8.004, -12.781], [3.998, 4.002, -12.78], [1.997, 6.003, -12.746], [1.997, 2.001, -12.745], [5.999, 6.003, -12.746], [5.999, 2.001, -12.744], [5.999, 8.004, -11.627], [1.997, 8.004, -11.627], [1.997, 4.003, -11.627], [5.999, 4.003, -11.626], [2.002, 2.001, -9.896], [2.002, 6.003, -9.896], [6.004, 2.001, -9.896], [6.004, 6.003, -9.895], [4.003, 2.002, -8.351], [0.001, 2.002, -8.351], [4.003, 6.004, -8.351], [0.001, 6.004, -8.351], [0.001, 0.001, -7.032], [0.001, 4.003, -7.032], [4.003, 8.005, -7.032], [4.003, 4.003, -7.032], [6.004, 0.0, -5.722], [6.004, 4.002, -5.722], [2.002, 8.004, -5.722], [2.002, 4.002, -5.722], [6.003, 6.003, -4.164], [6.003, 2.001, -4.164], [2.001, 6.003, -4.164], [2.001, 2.001, -4.164], [8.004, 6.003, -2.616], [0.0, 2.001, -2.616], [4.002, 6.003, -2.616], [4.002, 2.001, -2.616], [0.0, 0.0, -1.308], [0.0, 4.002, -1.308], [4.002, 8.004, -1.308], [4.002, 4.002, -1.308], [6.003, 0.0, 0.0], [6.003, 4.002, 0.0], [2.001, 8.004, 0.0], [2.001, 4.002, 0.0], [6.003, 6.003, 1.549], [6.003, 2.001, 1.549], [2.001, 6.003, 1.549], [2.001, 2.001, 1.549], [8.004, 6.003, 3.098], [0.0, 2.001, 3.098], [4.002, 6.003, 3.098], [4.002, 2.001, 3.098], [0.0, 0.0, 4.406], [0.0, 4.002, 4.406], [4.002, 8.004, 4.406], [4.002, 4.002, 4.406], [6.003, -0.004, 5.719], [6.003, 3.998, 5.719], [2.001, 8.0, 5.719], [2.001, 3.998, 5.719], [1.999, 5.998, 7.28], [6.001, 5.998, 7.28], [1.999, 1.996, 7.28], [6.001, 1.996, 7.28], [4.0, 5.993, 8.837], [8.002, 5.993, 8.836], [8.002, 1.991, 8.837], [4.0, 1.991, 8.837], [-0.002, 7.994, 10.12], [4.0, 3.992, 10.12], [4.0, 7.994, 10.12], [-0.002, 3.992, 10.12], [1.999, 7.986, 11.582], [5.999, 7.986, 11.582], [6.0, 3.985, 11.582], [1.999, 3.985, 11.582], [-0.003, 7.987, 12.753], [-0.003, 3.985, 12.753], [3.999, 7.987, 12.756], [3.999, 3.985, 12.756], [1.999, 1.984, 12.761], [5.999, 1.984, 12.76], [1.999, 5.986, 12.761], [5.999, 5.986, 12.761], [-0.004, 1.983, 14.69], [8.0, 5.986, 14.69], [4.0, 1.983, 14.691], [3.999, 5.986, 14.691], [1.992, 7.987, 14.821], [6.005, 7.988, 14.821], [1.992, 3.982, 14.822], [6.006, 3.983, 14.821], [1.997, 1.983, 16.702], [-0.003, 7.986, 16.711], [1.997, 5.984, 16.698], [-0.003, 3.983, 16.711], [6.0, 1.983, 16.704], [3.999, 7.986, 16.702], [6.0, 5.984, 16.7], [3.999, 3.983, 16.702], [8.003, 1.982, 18.654], [5.994, 7.981, 18.654], [8.002, 5.984, 18.654], [5.994, 3.988, 18.655], [3.997, 1.982, 18.653], [2.003, 7.98, 18.654], [3.997, 5.984, 18.653], [2.003, 3.987, 18.655], [1.998, 1.982, 20.596], [-0.003, 7.985, 20.599], [1.998, 5.984, 20.602], [-0.003, 3.982, 20.598], [6.0, 1.982, 20.594], [3.999, 7.985, 20.603], [6.0, 5.984, 20.6], [3.999, 3.982, 20.602]]}}, {"contact_face": "(110)", "contact_strains_percent": [3.4, -1.1], "area_angstrom2": 64.1, "formula": "Ga16In16Ir28Nb28P36", "electron_barrier_eV": 0.5, "hole_barrier_eV": 1.24, "interface_energy_J_per_m2": 0.4, "rough_electron_barriers_at_the_semiconductors_upper_and_lower_faces_from_the_field_in_its_middle_eV": [0.57, 0.42], "k_mesh": [4, 4, 1], "largest_force_eV_per_angstrom": 0.098, "relaxation_settled": true, "thickest_mixed_layer_angstrom": 0.0, "contact_atoms": 56, "contact_atoms_over_3.6_angstrom_from_the_semiconductors": 32, "structure_from_the_learned_potential": {"lattice_angstrom": [[8.004, 0.0, 0.0], [0.0, 8.004, 0.0], [-2.003, 1.978, 38.212]], "species": ["Nb", "Nb", "Nb", "Nb", "Ir", "Ir", "Ir", "Ir", "Nb", "Nb", "Nb", "Nb", "Ir", "Ir", "Ir", "Ir", "P", "P", "P", "P", "In", "In", "In", "In", "P", "P", "P", "P", "Ga", "Ga", "Ga", "Ga", "P", "P", "P", "P", "In", "In", "In", "In", "P", "P", "P", "P", "Ga", "Ga", "Ga", "Ga", "P", "P", "P", "P", "In", "In", "In", "In", "P", "P", "P", "P", "Ga", "Ga", "Ga", "Ga", "P", "P", "P", "P", "In", "In", "In", "In", "P", "P", "P", "P", "Ga", "Ga", "Ga", "Ga", "P", "P", "P", "P", "Ir", "Ir", "Ir", "Ir", "Nb", "Nb", "Nb", "Nb", "Ir", "Ir", "Ir", "Ir", "Nb", "Nb", "Nb", "Nb", "Nb", "Nb", "Nb", "Nb", "Ir", "Ir", "Ir", "Ir", "Nb", "Nb", "Nb", "Nb", "Ir", "Ir", "Ir", "Ir", "Nb", "Nb", "Nb", "Nb", "Ir", "Ir", "Ir", "Ir"], "cartesian_positions_angstrom": [[1.999, 4.004, -15.105], [6.001, 8.006, -15.105], [6.001, 4.003, -15.104], [1.999, 8.005, -15.104], [7.999, 6.003, -14.986], [3.997, 6.003, -14.986], [7.999, 2.001, -14.986], [3.997, 2.001, -14.986], [2.003, 6.006, -13.125], [6.005, 2.004, -13.125], [6.003, 6.003, -13.125], [2.001, 2.001, -13.125], [8.001, 7.999, -13.021], [4.0, 8.001, -13.02], [8.002, 3.999, -13.021], [3.999, 3.997, -13.021], [1.992, 8.007, -11.599], [5.994, 4.005, -11.599], [5.995, 8.007, -11.6], [1.993, 4.005, -11.6], [6.014, 6.009, -9.879], [6.013, 2.006, -9.879], [2.012, 2.007, -9.879], [2.011, 6.008, -9.879], [0.009, 6.008, -8.337], [0.008, 2.006, -8.337], [4.011, 2.006, -8.337], [4.011, 6.008, -8.338], [0.004, 0.005, -7.018], [0.004, 4.008, -7.018], [4.005, 8.009, -7.019], [4.005, 4.008, -7.019], [6.006, -0.0, -5.732], [6.006, 4.002, -5.732], [2.006, 8.004, -5.732], [2.006, 4.002, -5.732], [6.003, 6.003, -4.164], [6.003, 2.001, -4.164], [2.001, 6.003, -4.164], [2.001, 2.001, -4.164], [8.004, 6.003, -2.616], [0.0, 2.001, -2.616], [4.002, 6.003, -2.616], [4.002, 2.001, -2.616], [0.0, 0.0, -1.308], [0.0, 4.002, -1.308], [4.002, 8.004, -1.308], [4.002, 4.002, -1.308], [6.003, 0.0, 0.0], [6.003, 4.002, 0.0], [2.001, 8.004, 0.0], [2.001, 4.002, 0.0], [6.003, 6.003, 1.549], [6.003, 2.001, 1.549], [2.001, 6.003, 1.549], [2.001, 2.001, 1.549], [8.004, 6.003, 3.098], [0.0, 2.001, 3.098], [4.002, 6.003, 3.098], [4.002, 2.001, 3.098], [0.0, 0.0, 4.406], [0.0, 4.002, 4.406], [4.002, 8.004, 4.406], [4.002, 4.002, 4.406], [6.004, -0.005, 5.724], [6.003, 3.996, 5.723], [2.001, 7.999, 5.724], [2.001, 3.996, 5.723], [6.004, 5.998, 7.254], [1.993, 5.998, 7.254], [2.002, 1.996, 7.254], [5.995, 1.996, 7.253], [3.998, 5.99, 8.807], [8.0, 5.99, 8.832], [-0.004, 1.988, 8.807], [3.998, 1.987, 8.832], [8.0, 7.998, 10.1], [3.998, 3.996, 10.101], [8.001, 3.981, 10.103], [3.999, 7.982, 10.102], [1.998, 3.986, 11.527], [1.997, 7.986, 11.527], [5.999, 3.984, 11.527], [6.0, 7.987, 11.527], [1.885, 5.984, 13.035], [2.108, 1.982, 13.034], [5.887, 1.982, 13.035], [6.11, 5.984, 13.034], [-0.0, 3.72, 13.186], [4.002, 7.722, 13.186], [-0.0, 8.235, 13.188], [4.002, 4.233, 13.189], [5.997, 7.982, 15.044], [1.995, 3.98, 15.044], [6.001, 3.979, 15.044], [1.999, 7.981, 15.045], [-0.005, 5.982, 15.122], [3.997, 1.979, 15.122], [-0.002, 1.979, 15.185], [4.0, 5.981, 15.185], [4.001, 7.936, 17.122], [4.001, 4.029, 17.123], [-0.002, 8.031, 17.122], [-0.001, 3.934, 17.122], [5.942, 1.978, 17.121], [6.055, 5.98, 17.123], [2.053, 1.978, 17.123], [1.94, 5.98, 17.122], [4.0, 5.981, 19.142], [4.001, 1.98, 19.152], [-0.001, 5.982, 19.152], [-0.002, 1.979, 19.142], [5.999, 7.981, 19.137], [5.999, 3.978, 19.137], [1.997, 7.98, 19.137], [1.996, 3.979, 19.137], [4.0, 3.993, 21.154], [4.001, 7.969, 21.154], [-0.001, 3.967, 21.154], [-0.002, 7.995, 21.154], [6.006, 5.978, 21.152], [5.991, 1.977, 21.152], [1.989, 5.979, 21.152], [2.003, 1.976, 21.152]]}, "structure_relaxed_in_r2scan": {"lattice_angstrom": [[8.004, 0.0, 0.0], [0.0, 8.004, 0.0], [-2.002, 2.001, 37.999]], "species": ["Nb", "Nb", "Nb", "Nb", "Ir", "Ir", "Ir", "Ir", "Nb", "Nb", "Nb", "Nb", "Ir", "Ir", "Ir", "Ir", "P", "P", "P", "P", "In", "In", "In", "In", "P", "P", "P", "P", "Ga", "Ga", "Ga", "Ga", "P", "P", "P", "P", "In", "In", "In", "In", "P", "P", "P", "P", "Ga", "Ga", "Ga", "Ga", "P", "P", "P", "P", "In", "In", "In", "In", "P", "P", "P", "P", "Ga", "Ga", "Ga", "Ga", "P", "P", "P", "P", "In", "In", "In", "In", "P", "P", "P", "P", "Ga", "Ga", "Ga", "Ga", "P", "P", "P", "P", "Ir", "Ir", "Ir", "Ir", "Nb", "Nb", "Nb", "Nb", "Ir", "Ir", "Ir", "Ir", "Nb", "Nb", "Nb", "Nb", "Nb", "Nb", "Nb", "Nb", "Ir", "Ir", "Ir", "Ir", "Nb", "Nb", "Nb", "Nb", "Ir", "Ir", "Ir", "Ir", "Nb", "Nb", "Nb", "Nb", "Ir", "Ir", "Ir", "Ir"], "cartesian_positions_angstrom": [[2.0, 4.002, -15.091], [6.002, 8.004, -15.091], [6.002, 4.002, -15.09], [2.0, 8.004, -15.09], [8.004, 6.003, -14.984], [4.002, 6.003, -14.984], [8.004, 2.001, -14.984], [4.002, 2.001, -14.984], [2.002, 5.999, -13.106], [6.004, 1.997, -13.106], [6.003, 6.007, -13.106], [2.001, 2.005, -13.106], [8.005, 8.004, -13.034], [4.001, 8.004, -13.034], [8.003, 4.002, -13.034], [4.003, 4.002, -13.034], [2.0, 8.004, -11.582], [6.002, 4.002, -11.582], [6.002, 8.004, -11.575], [2.0, 4.002, -11.575], [6.003, 6.0, -9.904], [6.003, 2.003, -9.904], [2.001, 1.998, -9.904], [2.001, 6.005, -9.904], [-0.0, 6.002, -8.353], [-0.0, 2.0, -8.353], [4.002, 2.0, -8.353], [4.002, 6.002, -8.353], [-0.0, -0.0, -7.037], [0.0, 4.002, -7.037], [4.002, 8.004, -7.037], [4.001, 4.002, -7.037], [6.003, 0.0, -5.717], [6.003, 4.002, -5.717], [2.001, 8.004, -5.717], [2.001, 4.002, -5.716], [6.003, 6.003, -4.164], [6.003, 2.001, -4.164], [2.001, 6.003, -4.164], [2.001, 2.001, -4.164], [8.004, 6.003, -2.616], [0.0, 2.001, -2.616], [4.002, 6.003, -2.616], [4.002, 2.001, -2.616], [0.0, 0.0, -1.308], [0.0, 4.002, -1.308], [4.002, 8.004, -1.308], [4.002, 4.002, -1.308], [6.003, 0.0, 0.0], [6.003, 4.002, 0.0], [2.001, 8.004, 0.0], [2.001, 4.002, 0.0], [6.003, 6.003, 1.549], [6.003, 2.001, 1.549], [2.001, 6.003, 1.549], [2.001, 2.001, 1.549], [8.004, 6.003, 3.098], [0.0, 2.001, 3.098], [4.002, 6.003, 3.098], [4.002, 2.001, 3.098], [0.0, 0.0, 4.406], [0.0, 4.002, 4.406], [4.002, 8.004, 4.406], [4.002, 4.002, 4.406], [6.003, 0.0, 5.716], [6.003, 4.002, 5.716], [2.001, 8.004, 5.716], [2.001, 4.002, 5.716], [6.004, 6.003, 7.273], [2.001, 6.004, 7.273], [2.002, 2.001, 7.273], [6.003, 2.001, 7.273], [4.002, 6.003, 8.826], [8.004, 6.003, 8.829], [0.0, 2.001, 8.827], [4.002, 2.001, 8.83], [8.004, 8.005, 10.114], [4.002, 4.003, 10.114], [8.004, 4.001, 10.115], [4.002, 8.003, 10.115], [2.001, 4.002, 11.494], [2.0, 8.004, 11.494], [6.002, 4.002, 11.494], [6.003, 8.004, 11.494], [1.985, 6.003, 12.974], [2.015, 2.001, 12.974], [5.987, 2.001, 12.974], [6.017, 6.003, 12.974], [-0.0, 3.993, 13.14], [4.002, 7.995, 13.14], [-0.0, 8.014, 13.142], [4.002, 4.012, 13.142], [6.002, 8.004, 14.962], [2.0, 4.002, 14.962], [6.002, 4.002, 14.963], [2.0, 8.004, 14.963], [-0.001, 6.002, 15.015], [4.001, 2.0, 15.015], [-0.001, 2.001, 14.992], [4.001, 6.003, 14.992], [4.001, 7.99, 16.93], [4.001, 4.015, 16.93], [-0.001, 8.017, 16.93], [-0.001, 3.988, 16.93], [6.002, 2.001, 16.969], [6.002, 6.002, 16.969], [2.0, 2.001, 16.969], [2.0, 6.002, 16.969], [4.001, 6.002, 18.975], [4.001, 2.0, 18.974], [-0.001, 6.002, 18.974], [-0.001, 2.0, 18.974], [6.002, 8.004, 18.954], [6.002, 4.001, 18.955], [2.0, 8.003, 18.955], [2.0, 4.001, 18.954], [4.0, 4.003, 20.988], [4.001, 8.001, 20.988], [-0.001, 3.999, 20.988], [-0.002, 8.005, 20.988], [6.002, 6.002, 20.975], [6.002, 2.0, 20.974], [2.0, 6.002, 20.974], [2.0, 2.0, 20.975]]}}, {"contact_face": "(100)", "contact_strains_percent": [-1.1, -2.5], "area_angstrom2": 64.1, "formula": "Ga16In16Ir26Nb24P37", "electron_barrier_eV": 0.9, "hole_barrier_eV": 0.84, "interface_energy_J_per_m2": 0.74, "rough_electron_barriers_at_the_semiconductors_upper_and_lower_faces_from_the_field_in_its_middle_eV": [0.66, 1.13], "k_mesh": [6, 2, 1], "largest_force_eV_per_angstrom": 0.314, "relaxation_settled": true, "thickest_mixed_layer_angstrom": 1.1, "contact_atoms": 50, "contact_atoms_over_3.6_angstrom_from_the_semiconductors": 24, "structure_from_the_learned_potential": {"lattice_angstrom": [[4.002, 4.002, 0.0], [-8.004, 8.004, 0.0], [3.008, -0.93, 36.729]], "species": ["Ir", "Ir", "Ir", "Ir", "Ir", "Ir", "Nb", "Nb", "Nb", "Nb", "Nb", "Nb", "P", "Ir", "Ir", "Ir", "Ir", "Ir", "P", "P", "P", "In", "In", "In", "In", "P", "P", "P", "P", "Ga", "Ga", "Ga", "Ga", "P", "P", "P", "P", "In", "In", "In", "In", "P", "P", "P", "P", "Ga", "Ga", "Ga", "Ga", "P", "P", "P", "P", "In", "In", "In", "In", "P", "P", "P", "P", "Ga", "Ga", "Ga", "Ga", "P", "P", "P", "P", "In", "In", "In", "In", "P", "P", "P", "P", "Ga", "Ga", "Ga", "Ga", "P", "P", "Ir", "P", "Ir", "Ir", "P", "P", "Nb", "Nb", "Nb", "Nb", "Nb", "Nb", "Ir", "Ir", "Ir", "Ir", "Ir", "Ir", "Nb", "Nb", "Nb", "Nb", "Nb", "Nb", "Ir", "Ir", "Ir", "Ir", "Ir", "Ir", "Nb", "Nb", "Nb", "Nb", "Nb", "Nb"], "cartesian_positions_angstrom": [[0.714, 4.284, -15.52], [-6.725, 7.786, -15.476], [-1.353, 2.292, -15.538], [-4.144, 5.08, -15.547], [-2.124, 7.116, -15.498], [-4.771, 9.745, -15.359], [-1.783, 4.666, -14.29], [0.214, 6.663, -14.256], [-2.368, 9.389, -13.825], [2.942, 4.062, -13.736], [-4.17, 7.171, -13.773], [0.735, 2.265, -13.747], [-6.583, 7.856, -13.098], [-3.839, 4.75, -12.664], [-4.97, 9.434, -12.536], [-1.703, 2.533, -12.636], [-1.81, 6.77, -12.47], [0.232, 4.628, -12.506], [-2.914, 8.652, -11.561], [2.038, 3.425, -11.54], [-1.843, 4.534, -11.42], [1.987, 5.813, -10.069], [-5.933, 9.33, -9.851], [-6.083, 6.423, -9.812], [-1.985, 6.473, -9.735], [-0.018, 1.925, -8.437], [-4.021, 6.051, -8.311], [0.089, 6.059, -8.359], [-4.052, 9.987, -8.242], [0.078, 8.031, -7.017], [-3.998, 8.02, -6.949], [-0.076, 0.003, -7.012], [-0.001, 3.972, -7.124], [-1.954, 7.998, -5.712], [-6.042, 8.003, -5.702], [1.946, 4.005, -5.718], [-1.947, 4.006, -5.724], [-2.001, 6.003, -4.164], [-6.003, 6.003, -4.164], [2.001, 2.001, -4.164], [2.001, 6.003, -4.164], [0.0, 6.003, -2.616], [-4.002, 6.003, -2.616], [-4.002, 10.005, -2.616], [0.0, 2.001, -2.616], [0.0, 8.004, -1.308], [-4.002, 8.004, -1.308], [0.0, 0.0, -1.308], [0.0, 4.002, -1.308], [-2.001, 8.004, 0.0], [-6.003, 8.004, 0.0], [2.001, 4.002, 0.0], [-2.001, 4.002, 0.0], [-2.001, 6.003, 1.549], [-6.003, 6.003, 1.549], [2.001, 2.001, 1.549], [2.001, 6.003, 1.549], [0.0, 6.003, 3.098], [-4.002, 6.003, 3.098], [-4.002, 10.005, 3.098], [0.0, 2.001, 3.098], [0.0, 8.004, 4.406], [-4.002, 8.004, 4.406], [0.0, 0.0, 4.406], [0.0, 4.002, 4.406], [-1.994, 8.024, 5.731], [-6.007, 7.977, 5.692], [2.002, 4.02, 5.733], [-2.0, 3.969, 5.716], [1.968, 1.973, 7.2], [-5.977, 6.034, 7.296], [1.984, 6.007, 7.326], [-2.026, 5.982, 7.22], [-4.052, 9.899, 8.762], [0.043, 1.979, 8.859], [-3.955, 6.064, 8.889], [-0.067, 6.06, 8.821], [-4.003, 11.898, 10.012], [-0.017, 4.04, 10.103], [-3.318, 8.025, 10.124], [-4.28, 4.112, 10.201], [1.878, 4.676, 11.456], [-6.454, 6.512, 11.518], [0.768, 6.69, 11.941], [-1.26, 4.095, 12.132], [-1.911, 8.291, 12.146], [3.754, 3.781, 12.494], [-3.475, 6.819, 13.008], [1.4, 1.43, 12.976], [1.022, 3.911, 13.656], [-1.15, 6.101, 13.779], [-1.087, 2.044, 13.745], [-3.377, 4.407, 13.838], [-4.075, 9.298, 13.638], [-5.854, 7.047, 13.751], [-1.675, 8.74, 15.221], [-4.421, 11.523, 15.25], [1.547, 1.495, 15.327], [-3.599, 6.795, 15.407], [0.941, 6.076, 15.516], [-1.086, 4.081, 15.553], [1.322, 3.749, 16.87], [-4.084, 9.155, 16.623], [-1.389, 6.474, 16.861], [-0.69, 1.756, 16.889], [-6.048, 7.111, 16.667], [-3.421, 4.486, 16.851], [0.909, 6.158, 18.352], [-4.3, 11.38, 18.263], [-1.77, 8.828, 18.254], [-1.094, 4.151, 18.347], [-6.312, 9.372, 18.272], [-3.744, 6.846, 18.274], [1.302, 3.767, 19.681], [-4.029, 9.099, 19.781], [-1.431, 6.501, 19.84], [-0.703, 1.765, 19.678], [-6.0, 7.064, 19.796], [-3.462, 4.524, 19.811]]}, "structure_relaxed_in_r2scan": {"lattice_angstrom": [[4.002, 4.002, 0.0], [-8.004, 8.004, 0.0], [2.971, -0.891, 36.858]], "species": ["Ir", "Ir", "Ir", "Ir", "Ir", "Ir", "Nb", "Nb", "Nb", "Nb", "Nb", "Nb", "P", "Ir", "Ir", "Ir", "Ir", "Ir", "P", "P", "P", "In", "In", "In", "In", "P", "P", "P", "P", "Ga", "Ga", "Ga", "Ga", "P", "P", "P", "P", "In", "In", "In", "In", "P", "P", "P", "P", "Ga", "Ga", "Ga", "Ga", "P", "P", "P", "P", "In", "In", "In", "In", "P", "P", "P", "P", "Ga", "Ga", "Ga", "Ga", "P", "P", "P", "P", "In", "In", "In", "In", "P", "P", "P", "P", "Ga", "Ga", "Ga", "Ga", "P", "P", "Ir", "P", "Ir", "Ir", "P", "P", "Nb", "Nb", "Nb", "Nb", "Nb", "Nb", "Ir", "Ir", "Ir", "Ir", "Ir", "Ir", "Nb", "Nb", "Nb", "Nb", "Nb", "Nb", "Ir", "Ir", "Ir", "Ir", "Ir", "Ir", "Nb", "Nb", "Nb", "Nb", "Nb", "Nb"], "cartesian_positions_angstrom": [[0.785, 4.268, -15.519], [-6.786, 7.87, -15.509], [-1.261, 2.283, -15.551], [-4.072, 5.03, -15.578], [-2.052, 7.072, -15.565], [-4.85, 9.862, -15.39], [-1.711, 4.696, -14.328], [0.296, 6.662, -14.282], [-2.392, 9.392, -13.994], [2.957, 4.143, -13.661], [-4.161, 7.157, -13.87], [0.766, 2.294, -13.692], [-6.576, 7.861, -13.181], [-3.855, 4.788, -12.712], [-4.933, 9.344, -12.533], [-1.647, 2.576, -12.621], [-1.776, 6.832, -12.527], [0.292, 4.702, -12.401], [-2.792, 8.757, -11.64], [2.044, 3.345, -11.521], [-1.864, 4.632, -11.503], [1.912, 5.805, -10.098], [-5.952, 9.296, -9.845], [-6.072, 6.4, -9.751], [-1.993, 6.509, -9.756], [-0.058, 1.911, -8.463], [-4.002, 6.044, -8.293], [0.056, 6.06, -8.346], [-4.068, 9.972, -8.234], [0.075, 8.018, -7.003], [-4.005, 8.009, -6.934], [-0.091, 0.005, -7.019], [-0.015, 3.958, -7.131], [-1.959, 8.002, -5.705], [-6.058, 8.004, -5.7], [1.934, 4.002, -5.72], [-1.95, 4.003, -5.718], [-2.001, 6.003, -4.164], [-6.003, 6.003, -4.164], [2.001, 2.001, -4.164], [2.001, 6.003, -4.164], [0.0, 6.003, -2.616], [-4.002, 6.003, -2.616], [-4.002, 10.005, -2.616], [0.0, 2.001, -2.616], [0.0, 8.004, -1.308], [-4.002, 8.004, -1.308], [0.0, 0.0, -1.308], [0.0, 4.002, -1.308], [-2.001, 8.004, 0.0], [-6.003, 8.004, 0.0], [2.001, 4.002, 0.0], [-2.001, 4.002, 0.0], [-2.001, 6.003, 1.549], [-6.003, 6.003, 1.549], [2.001, 2.001, 1.549], [2.001, 6.003, 1.549], [0.0, 6.003, 3.098], [-4.002, 6.003, 3.098], [-4.002, 10.005, 3.098], [0.0, 2.001, 3.098], [0.0, 8.004, 4.406], [-4.002, 8.004, 4.406], [0.0, 0.0, 4.406], [0.0, 4.002, 4.406], [-1.995, 8.018, 5.713], [-6.008, 7.991, 5.697], [2.007, 4.02, 5.738], [-1.999, 3.945, 5.707], [1.962, 1.983, 7.225], [-5.967, 6.024, 7.271], [2.031, 5.997, 7.349], [-1.993, 5.966, 7.184], [-4.027, 9.904, 8.754], [0.072, 1.982, 8.932], [-3.935, 6.008, 8.842], [-0.059, 6.033, 8.789], [-3.957, 11.857, 10.069], [-0.0, 4.086, 10.179], [-3.31, 7.975, 10.024], [-4.23, 4.061, 10.167], [1.861, 4.794, 11.643], [-6.522, 6.407, 11.652], [0.742, 6.773, 12.007], [-1.171, 4.064, 12.246], [-1.931, 8.201, 12.026], [3.716, 3.798, 12.51], [-3.476, 6.831, 13.062], [1.383, 1.461, 13.07], [0.984, 3.949, 13.886], [-1.15, 6.156, 13.801], [-1.064, 2.022, 13.988], [-3.376, 4.466, 13.864], [-3.987, 9.272, 13.688], [-5.861, 7.081, 13.841], [-1.564, 8.687, 15.368], [-4.395, 11.531, 15.306], [1.569, 1.514, 15.382], [-3.54, 6.79, 15.474], [0.782, 6.278, 15.625], [-1.235, 4.25, 15.622], [1.271, 3.842, 16.91], [-4.071, 9.175, 16.578], [-1.431, 6.52, 17.157], [-0.736, 1.838, 16.947], [-6.036, 7.127, 16.622], [-3.446, 4.554, 17.127], [0.905, 6.195, 18.488], [-4.244, 11.368, 18.267], [-1.875, 8.966, 18.351], [-1.102, 4.193, 18.48], [-6.24, 9.348, 18.286], [-3.878, 6.993, 18.342], [1.339, 3.764, 19.719], [-4.079, 9.187, 19.868], [-1.464, 6.558, 20.002], [-0.66, 1.773, 19.712], [-6.054, 7.145, 19.903], [-3.497, 4.594, 19.97]]}}, {"contact_face": "(001)", "contact_strains_percent": [-1.1, -1.1], "area_angstrom2": 80.1, "formula": "Ga20In20Ir33Nb30P45", "electron_barrier_eV": 1.04, "hole_barrier_eV": 0.7, "interface_energy_J_per_m2": 0.55, "k_mesh": [4, 4, 1], "largest_force_eV_per_angstrom": 0.09, "relaxation_settled": true, "thickest_mixed_layer_angstrom": 0.8, "contact_atoms": 63, "contact_atoms_over_3.6_angstrom_from_the_semiconductors": 30, "structure_from_the_learned_potential": {"lattice_angstrom": [[4.002, 8.004, 0.0], [-8.004, 4.002, 0.0], [-3.454, -1.592, 36.469]], "species": ["Nb", "Nb", "Nb", "Nb", "Nb", "Nb", "Nb", "Nb", "Nb", "Ir", "Ir", "Nb", "Ir", "Ir", "P", "P", "Ir", "P", "P", "P", "In", "In", "In", "In", "In", "P", "P", "P", "P", "P", "Ga", "Ga", "Ga", "Ga", "Ga", "P", "P", "P", "P", "P", "In", "In", "In", "In", "In", "P", "P", "P", "P", "P", "Ga", "Ga", "Ga", "Ga", "Ga", "P", "P", "P", "P", "P", "In", "In", "In", "In", "In", "P", "P", "P", "P", "P", "Ga", "Ga", "Ga", "Ga", "Ga", "P", "P", "P", "P", "P", "In", "In", "In", "In", "In", "P", "P", "P", "P", "P", "Ga", "Ga", "Ga", "Ga", "Ga", "P", "Ir", "Ir", "Ir", "P", "P", "Ir", "P", "Ir", "Ir", "Ir", "Ir", "P", "Nb", "Nb", "Nb", "Nb", "Nb", "Nb", "Nb", "Nb", "Nb", "Nb", "Ir", "Ir", "Ir", "Ir", "Ir", "Ir", "Ir", "Ir", "Ir", "Ir", "Nb", "Nb", "Nb", "Nb", "Nb", "Nb", "Nb", "Nb", "Nb", "Nb", "Ir", "Ir", "Ir", "Ir", "Ir", "Ir", "Ir", "Ir", "Ir", "Ir"], "cartesian_positions_angstrom": [[-0.252, 0.171, -14.296], [1.012, 8.727, -14.292], [-4.791, 9.367, -14.256], [-5.429, 3.734, -14.175], [0.477, 2.936, -14.165], [-2.392, 3.728, -14.121], [-1.877, 8.674, -14.086], [0.265, 5.849, -13.993], [-4.668, 6.492, -13.944], [2.089, 7.118, -12.384], [-1.342, 1.848, -12.401], [-2.143, 6.217, -12.488], [-3.122, 10.557, -12.374], [-4.185, 2.218, -12.286], [-3.921, 4.574, -12.261], [-7.074, 4.957, -12.144], [1.869, 4.289, -12.144], [-3.737, 8.22, -12.132], [-0.198, 7.813, -12.15], [-0.552, 4.192, -12.105], [-6.077, 6.474, -10.096], [-1.921, 10.134, -10.025], [2.017, 5.951, -9.946], [-2.051, 1.794, -9.906], [-1.955, 6.078, -9.745], [0.016, 2.021, -8.377], [-3.947, 10.0, -8.387], [-4.107, 6.006, -8.391], [-0.015, 9.979, -8.323], [0.07, 6.004, -8.252], [-4.028, 4.026, -7.038], [-4.006, 8.002, -7.05], [0.038, 0.004, -7.072], [-0.008, 3.971, -6.998], [0.009, 7.997, -6.961], [-6.005, 3.999, -5.715], [2.009, 4.0, -5.713], [2.042, 8.011, -5.722], [-2.023, 4.005, -5.723], [-2.016, 8.0, -5.71], [-2.001, 10.005, -4.164], [-6.003, 6.003, -4.164], [2.001, 6.003, -4.164], [-2.001, 2.001, -4.164], [-2.001, 6.003, -4.164], [0.0, 10.005, -2.616], [-4.002, 6.003, -2.616], [-4.002, 10.005, -2.616], [0.0, 2.001, -2.616], [0.0, 6.003, -2.616], [-4.002, 4.002, -1.308], [-4.002, 8.004, -1.308], [0.0, 0.0, -1.308], [0.0, 4.002, -1.308], [0.0, 8.004, -1.308], [-6.003, 4.002, 0.0], [2.001, 4.002, 0.0], [2.001, 8.004, 0.0], [-2.001, 4.002, 0.0], [-2.001, 8.004, 0.0], [-2.001, 10.005, 1.549], [-6.003, 6.003, 1.549], [2.001, 6.003, 1.549], [-2.001, 2.001, 1.549], [-2.001, 6.003, 1.549], [0.0, 10.005, 3.098], [-4.002, 6.003, 3.098], [-4.002, 10.005, 3.098], [0.0, 2.001, 3.098], [0.0, 6.003, 3.098], [-4.002, 4.002, 4.406], [-4.002, 8.004, 4.406], [0.0, 0.0, 4.406], [0.0, 4.002, 4.406], [0.0, 8.004, 4.406], [-5.995, 3.953, 5.712], [1.995, 3.955, 5.722], [1.995, 8.021, 5.676], [-1.993, 4.034, 5.704], [-2.002, 8.014, 5.739], [1.957, 6.011, 7.192], [-2.0, 2.024, 7.22], [-1.969, 6.014, 7.298], [-5.996, 5.926, 7.278], [-1.989, 9.998, 7.346], [-4.091, 10.059, 8.774], [-0.031, 1.884, 8.8], [0.03, 6.044, 8.854], [-3.977, 5.997, 8.873], [-3.928, 2.065, 8.842], [0.32, 3.913, 9.934], [-4.403, 8.073, 10.024], [0.381, 8.097, 10.238], [-4.039, 4.052, 10.275], [3.552, 7.972, 10.286], [-2.077, 9.924, 11.379], [-6.031, 7.739, 11.806], [1.926, 8.068, 12.228], [-0.607, 4.455, 12.242], [-1.926, 6.22, 12.353], [-2.046, 2.537, 12.435], [-0.904, 8.29, 12.508], [1.426, 5.844, 12.364], [-3.264, 11.548, 12.508], [-4.416, 3.123, 12.539], [-3.626, 8.613, 12.546], [-4.178, 5.931, 12.586], [-6.692, 5.783, 12.737], [0.253, 6.532, 14.462], [-2.624, 4.292, 14.426], [-2.045, 9.866, 14.527], [0.712, 9.416, 14.506], [-0.495, 0.95, 14.551], [-5.211, 7.388, 14.622], [-4.885, 10.226, 14.398], [-2.502, 7.143, 14.662], [0.096, 3.634, 14.545], [-5.515, 4.541, 14.64], [-4.01, 5.804, 16.505], [-4.386, 3.014, 16.485], [-0.818, 8.224, 16.476], [-1.214, 5.389, 16.466], [-6.82, 6.168, 16.546], [-3.28, 11.402, 16.432], [-3.677, 8.663, 16.495], [-1.625, 2.598, 16.449], [1.924, 7.768, 16.418], [1.548, 5.013, 16.433], [-5.646, 4.584, 18.436], [-2.037, 9.812, 18.427], [-2.442, 7.045, 18.44], [-2.781, 4.196, 18.4], [-0.469, 0.98, 18.406], [-4.854, 10.226, 18.451], [-5.228, 7.439, 18.443], [0.774, 9.372, 18.423], [0.354, 6.58, 18.47], [0.01, 3.775, 18.449], [-4.062, 5.798, 20.333], [-4.387, 3.037, 20.337], [-0.828, 8.278, 20.376], [-1.301, 5.39, 20.35], [-6.851, 6.138, 20.388], [-3.207, 11.422, 20.37], [-3.666, 8.655, 20.453], [-1.646, 2.58, 20.358], [2.018, 7.799, 20.396], [1.567, 4.936, 20.436]]}, "structure_relaxed_in_r2scan": {"lattice_angstrom": [[4.002, 8.004, 0.0], [-8.004, 4.002, 0.0], [-3.542, -1.558, 36.517]], "species": ["Nb", "Nb", "Nb", "Nb", "Nb", "Nb", "Nb", "Nb", "Nb", "Ir", "Ir", "Nb", "Ir", "Ir", "P", "P", "Ir", "P", "P", "P", "In", "In", "In", "In", "In", "P", "P", "P", "P", "P", "Ga", "Ga", "Ga", "Ga", "Ga", "P", "P", "P", "P", "P", "In", "In", "In", "In", "In", "P", "P", "P", "P", "P", "Ga", "Ga", "Ga", "Ga", "Ga", "P", "P", "P", "P", "P", "In", "In", "In", "In", "In", "P", "P", "P", "P", "P", "Ga", "Ga", "Ga", "Ga", "Ga", "P", "P", "P", "P", "P", "In", "In", "In", "In", "In", "P", "P", "P", "P", "P", "Ga", "Ga", "Ga", "Ga", "Ga", "P", "Ir", "Ir", "Ir", "P", "P", "Ir", "P", "Ir", "Ir", "Ir", "Ir", "P", "Nb", "Nb", "Nb", "Nb", "Nb", "Nb", "Nb", "Nb", "Nb", "Nb", "Ir", "Ir", "Ir", "Ir", "Ir", "Ir", "Ir", "Ir", "Ir", "Ir", "Nb", "Nb", "Nb", "Nb", "Nb", "Nb", "Nb", "Nb", "Nb", "Nb", "Ir", "Ir", "Ir", "Ir", "Ir", "Ir", "Ir", "Ir", "Ir", "Ir"], "cartesian_positions_angstrom": [[-0.101, 0.24, -14.339], [1.095, 8.81, -14.287], [-4.716, 9.455, -14.255], [-5.292, 3.682, -14.201], [0.55, 3.027, -14.179], [-2.334, 3.827, -14.212], [-1.793, 8.587, -14.143], [0.281, 5.911, -14.056], [-4.487, 6.534, -14.069], [2.177, 7.167, -12.41], [-1.294, 1.9, -12.416], [-2.093, 6.265, -12.364], [-3.029, 10.544, -12.416], [-4.11, 2.233, -12.279], [-3.863, 4.601, -12.32], [-7.234, 4.825, -11.975], [1.939, 4.283, -12.212], [-3.653, 8.244, -12.182], [-0.106, 7.814, -12.158], [-0.51, 4.224, -12.146], [-6.077, 6.5, -10.136], [-1.922, 10.134, -10.024], [2.024, 5.876, -9.993], [-2.06, 1.819, -9.924], [-1.968, 6.11, -9.624], [0.019, 2.038, -8.395], [-3.959, 9.994, -8.396], [-4.15, 6.002, -8.365], [-0.016, 9.978, -8.318], [0.112, 5.992, -8.245], [-4.037, 4.021, -7.025], [-4.02, 8.007, -7.041], [0.023, 0.01, -7.094], [-0.015, 3.966, -6.996], [0.009, 7.986, -6.963], [-6.022, 3.996, -5.719], [1.997, 4.001, -5.705], [2.04, 8.013, -5.724], [-2.03, 4.006, -5.719], [-2.019, 7.998, -5.714], [-2.001, 10.005, -4.164], [-6.003, 6.003, -4.164], [2.001, 6.003, -4.164], [-2.001, 2.001, -4.164], [-2.001, 6.003, -4.164], [0.0, 10.005, -2.616], [-4.002, 6.003, -2.616], [-4.002, 10.005, -2.616], [0.0, 2.001, -2.616], [0.0, 6.003, -2.616], [-4.002, 4.002, -1.308], [-4.002, 8.004, -1.308], [0.0, 0.0, -1.308], [0.0, 4.002, -1.308], [0.0, 8.004, -1.308], [-6.003, 4.002, 0.0], [2.001, 4.002, 0.0], [2.001, 8.004, 0.0], [-2.001, 4.002, 0.0], [-2.001, 8.004, 0.0], [-2.001, 10.005, 1.549], [-6.003, 6.003, 1.549], [2.001, 6.003, 1.549], [-2.001, 2.001, 1.549], [-2.001, 6.003, 1.549], [0.0, 10.005, 3.098], [-4.002, 6.003, 3.098], [-4.002, 10.005, 3.098], [0.0, 2.001, 3.098], [0.0, 6.003, 3.098], [-4.002, 4.002, 4.406], [-4.002, 8.004, 4.406], [0.0, 0.0, 4.406], [0.0, 4.002, 4.406], [0.0, 8.004, 4.406], [-5.996, 3.973, 5.72], [1.994, 3.948, 5.725], [1.994, 8.003, 5.677], [-1.996, 4.024, 5.708], [-2.007, 8.004, 5.736], [1.948, 5.994, 7.196], [-2.001, 2.005, 7.211], [-1.978, 6.003, 7.296], [-5.996, 5.936, 7.307], [-2.013, 9.999, 7.314], [-4.101, 10.071, 8.777], [-0.049, 1.884, 8.816], [0.023, 6.017, 8.855], [-3.967, 5.984, 8.897], [-3.949, 1.98, 8.816], [0.284, 3.908, 9.961], [-4.307, 8.082, 10.039], [0.331, 8.023, 10.262], [-4.001, 3.946, 10.22], [3.529, 7.977, 10.292], [-2.084, 9.956, 11.408], [-6.017, 7.768, 11.764], [1.9, 8.064, 12.293], [-0.608, 4.368, 12.319], [-1.878, 6.181, 12.341], [-2.119, 2.564, 12.401], [-0.935, 8.299, 12.489], [1.544, 5.819, 12.431], [-3.235, 11.604, 12.49], [-4.409, 3.15, 12.532], [-3.674, 8.742, 12.563], [-4.153, 5.989, 12.624], [-6.598, 5.782, 12.61], [0.294, 6.666, 14.474], [-2.711, 4.32, 14.47], [-2.026, 9.921, 14.526], [0.706, 9.443, 14.485], [-0.45, 1.057, 14.5], [-5.151, 7.487, 14.628], [-4.808, 10.387, 14.446], [-2.512, 7.21, 14.626], [0.11, 3.75, 14.644], [-5.512, 4.6, 14.634], [-4.004, 5.889, 16.516], [-4.376, 3.077, 16.47], [-0.821, 8.298, 16.453], [-1.206, 5.473, 16.429], [-6.793, 6.247, 16.52], [-3.235, 11.486, 16.448], [-3.634, 8.736, 16.523], [-1.608, 2.663, 16.412], [1.951, 7.861, 16.407], [1.587, 5.108, 16.421], [-5.622, 4.631, 18.428], [-1.994, 9.864, 18.428], [-2.367, 7.135, 18.432], [-2.698, 4.254, 18.372], [-0.485, 1.056, 18.397], [-4.88, 10.32, 18.456], [-5.257, 7.553, 18.402], [0.809, 9.413, 18.42], [0.376, 6.677, 18.481], [-0.006, 3.898, 18.414], [-4.026, 5.884, 20.306], [-4.361, 3.098, 20.33], [-0.807, 8.345, 20.445], [-1.298, 5.481, 20.441], [-6.834, 6.247, 20.372], [-3.205, 11.484, 20.358], [-3.641, 8.704, 20.454], [-1.628, 2.665, 20.41], [2.051, 7.878, 20.496], [1.574, 5.011, 20.458]]}}], "notes_on_the_results": {"notes": ["in cells 1, 2, 3 and 4 the two interfaces together are rich in the semiconductor's anions, as the search could choose among a face's endings and add atoms; a real contact with fewer to draw on could have another barrier", "the search could add or remove atoms at the chemical potentials given, as if from a reservoir, and the interface energy includes what that gained; had the two crystals been their only source, with pure elements left over or the alloy's proportions shifted, the same cells would give 0.93 J/m², or less if those elements reacted in turn", "along (001) this ordered alloy is a stack of pure planes, and the search tried only three of each face's four endings, so which parent compound's layer meets the contact, and a surplus of up to a plane, may come from that limit or from only a slight preference"]}, "run_times": ["structure search with the learned potential PET-MAD, 6 runs (119 to 148 atoms): 409 to 823 s each on 16 vCPUs (AMD EPYC, Intel Xeon).", "r²SCAN relaxation in our DFT code, 4 runs (119 to 148 atoms): 258 to 528 s each on 16 vCPUs (AMD EPYC).", "r²SCAN single point in our DFT code (124 atoms): 491 s on 16 vCPUs (AMD EPYC).", "r²SCAN single point in our DFT code, 3 runs (119 to 148 atoms): 92 to 272 s each on 16 vCPUs (AMD EPYC)."]}